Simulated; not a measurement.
{"formula": "SrLaAu10", "space_group": "Pmmm", "property": "orbital make-up of the electronic states", "method": {"name": "r²SCAN, with Löwdin's projections of the states", "program": "our DFT code", "known_error": "In our tests on 61 crystals, our DFT code and VASP agreed within 0.05 eV on a centre and 1 point on a share nine times in ten, but another choice of orbitals often changes a share by 10 to 60% of itself, and typically moves a centre by 0.1 eV, or by 0.3 for an early metal's d and 0.7 for a metal's p."}, "notes": ["Our DFT code projects the states on free atoms' orbitals, made orthogonal by Löwdin's method, and our own script averages over energy, so counts and shares are approximate.", "A shell's centre is the mean energy of the middle 80% of its filled states, over all its element's atoms, and its marks are the means around their 10% and 90% points. Its count includes its share of the bonds, so a formally empty shell has one too.", "Energies are from the Fermi level, and states are counted down to −12 eV, or −17 for La 5d. A shell may have gaps between its marks, so its centre is a mean and needn't be a level. Weight in a distant band can pull a mark far out, and the centre too.", "Densities of states are of both spins, and are converged to about 5%, except beside narrow peaks and in dips. Those at the Fermi level are averaged over about 0.1 eV, so beside a steep edge they take in its tail.", "The empty d shell of Sr is projected on for the shares, and not for the counts.", "The d shells of Sr and La are wide enough to take in part of the neighbours' states, so their weight in the filled states and at the Fermi level can be too high.", "The f shell of La is empty in the free atom, so its count is mixed in from other states, and its weight in the filled states and at the Fermi level depends much on the projection.", "These states are calculated without spin–orbit coupling, which would split Au 5d."], "caution": "Some of these results are doubtful; see the notes after them.", "structure": {"cell": {"a": 4.647, "b": 5.625, "c": 9.725}, "sites": [["Sr", "1a", 0, 0, 0], ["La", "1g", 0, 0.5, 0.5], ["Au", "1d", 0.5, 0, 0.5], ["Au", "1f", 0.5, 0.5, 0], ["Au", "2q", 0, 0, 0.3347], ["Au", "2r", 0, 0.5, 0.1681], ["Au", "4v", 0.5, 0.2525, 0.2533]], "relaxed_in": "r²SCAN", "starting_structure": "a calculated one from the Alexandria database"}, "values": {"filled_shells": {"La 5d": {"electrons_per_atom": 2.1, "centre_eV": -3.29, "lower_mark_eV": -6.7, "upper_mark_eV": -0.2}, "La 4f": {"electrons_per_atom": 0.2, "centre_eV": -2.83, "lower_mark_eV": -5.9, "upper_mark_eV": -0.2}, "Au 5d": {"electrons_per_atom": 9.7, "centre_eV": -4.7, "lower_mark_eV": -6.5, "upper_mark_eV": -2.9}}, "states_at_the_fermi_level_per_eV_per_atom": 0.44, "mean_states_per_eV_per_atom_in_ranges_from_the_fermi_level": {"−1.5 to 0 eV": 0.29, "−0.3 to 0 eV": 0.4, "0 to 0.3 eV": 0.47, "0 to 1.5 eV": 1.02}, "shares_at_the_fermi_level_percent": {"Au 5d": 22, "La 5d": 19, "Sr 4d": 10, "La 4f": 2, "the rest": 47}, "states_at_the_fermi_level_per_eV_per_atom_of_its_element": {"Sr 4d": 0.51, "La 5d": 1.01, "La 4f": 0.12, "Au 5d": 0.11}}, "ground_state": {"method": "r²SCAN", "program": "our DFT code", "energy_above_hull_meV_per_atom": 34, "magnetic_order": "none"}, "notes_on_the_results": {"notes": ["Within 1.5 eV of the Fermi level the density of states, per eV and atom and averaged over about 0.1 eV, is highest (3.52) at +1.40 eV. Within 1.5 eV of the Fermi level it is lowest (0.20) at the lower end of that range.", "The rest of the states lies in shells that aren't named, such as most elements' outer s, or in no orbital, as between the atoms. At the Fermi level it is so large that the named shells are a poor description. Most metals' empty p shells aren't projected on, so their neighbours' counts and shares take in part of that weight."]}, "run_times": {"this_property": ["Our DFT code, r²SCAN single point with density of states, 2 runs (12 atoms, 224 k-points, 1,176-point k-mesh for the density of states): 46 to 58 s each on 16 vCPUs (AMD EPYC).", "Of these, the runs added for the analysis of the shells (methods run: r²SCAN) used 15 vCPU-minutes.", "Of these, the runs added for the analysis of the Fermi level (methods run: r²SCAN) used 12 vCPU-minutes.", "A calculation may also rest on runs that weren't added for it."]}}